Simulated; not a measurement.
{"formula": "ZrCrPt14", "space_group": "P4/mmm", "property": "relaxed structure and formation energy", "method": {"name": "r²SCAN", "program": "our DFT code", "known_error": "On magnetic metals in our tests, it missed measured formation enthalpies by 0.08 eV per atom and volumes by 2% on average. Its competing phases and elements may have used any of our builds. Put on one zero, their energies agreed within 0.13 meV per atom in nine of ten, but about one magnetic run in fifty ended in another state."}, "notes": ["A learned potential took the relaxation's first steps, and DFT finished it. No distortion of lower symmetry was looked for, except any that an order of spins or orbitals brings, so the crystal may be unstable against one.", "The values with spin–orbit coupling rest on a further run, with no atom moved and the spins started along c. All the others leave it out. In our tests on six compounds, our DFT code and VASP differed by 0.01 eV per atom on average in the coupling's effect on the formation energy.", "The hull is built from a list of measured and predicted phases of these elements, in the same method. Most of those were relaxed by a learned potential and then loosely by DFT, which in a few left the potential's cell as it was.", "In our tests the cohesive energies of 22 transition metals missed by 0.4 eV per atom on average, and a compound carries its elements' errors in proportion.", "The states at the Fermi level are averaged over about 0.1 eV.", "A label such as Pt1 counts that element's sites, in the structure's order.", "The formation energy is relative to ω-Zr (lower in r²SCAN than its usual form), antiferromagnetic bcc Cr and fcc Pt.", "Our list of phases has no other structure of this formula, so none was compared.", "r²SCAN puts the magnetic metals Cr, Fe and Co too low in energy beside many of their compounds, so one that has been made can seem unstable, most of all where that element is among its competing phases. In our tests, the formation energies of CoSb, Co₂P, Zr₂Co, HfCo₂, FeGe, FeSi and Cr₃Si lay about 0.1 to 0.2 eV per atom above measured ones, but those of Pt's alloys with Cr or Fe (CrPt₃, FePt, FePt₃ and Fe₃Pt) lay about as far below.", "r²SCAN can give a metal moments that are too large, or that the real one lacks, and can choose the wrong order."], "structure": {"cell": {"a": 5.569, "c": 7.97}, "sites": [["Zr", "1a", 0, 0, 0], ["Cr", "1c", 0.5, 0.5, 0], ["Pt", "1b", 0, 0, 0.5], ["Pt", "1d", 0.5, 0.5, 0.5], ["Pt", "2e", 0, 0.5, 0.5], ["Pt", "2f", 0, 0.5, 0], ["Pt", "8r", 0.2522, 0.2522, 0.2459]], "relaxed_in": "r²SCAN", "before_relaxation": {"source": "a calculated one from the Alexandria database", "space_group": "P4/mmm", "cell": {"a": 5.64, "c": 7.929}, "sites": [["Zr", "1a", 0, 0, 0], ["Cr", "1c", 0.5, 0.5, 0], ["Pt", "1b", 0, 0, 0.5], ["Pt", "1d", 0.5, 0.5, 0.5], ["Pt", "2e", 0, 0.5, 0.5], ["Pt", "2f", 0, 0.5, 0], ["Pt", "8r", 0.2528, 0.2528, 0.2459]]}}, "values": {"formation_energy_eV_per_atom": -0.364, "energy_above_hull_meV_per_atom": 34, "cohesive_energy_eV_per_atom": 5.91, "band_gap_eV": 0.0, "states_at_fermi_level_per_eV_per_atom": 1.14, "unenhanced_sommerfeld_coefficient_mJ_per_K2_per_mol_of_atoms": 2.7, "density_g_per_cm3": 19.31, "volume_Å3_per_atom": 15.45, "magnetic_order": "antiferromagnetic", "kind_of_order_is_decided_in_this_method": true, "net_moment_μB_per_formula_unit": 0.0, "formation_energy_with_spin_orbit_eV_per_atom": -0.347, "band_gap_with_spin_orbit_eV": 0.0, "states_at_fermi_level_with_spin_orbit_per_eV_per_atom": 1.09, "dimensions_of_bonding": 3, "is_polar": false, "nearest_neighbours_Å": {"Pt–Pt": 2.76, "Cr–Pt": 2.77, "Zr–Pt": 2.78}, "neighbours": {"Zr": "12 Pt (4 at 2.78 and 8 at 2.79 Å) [cuboctahedron]", "Cr": "12 Pt (8 at 2.77 and 4 at 2.78 Å) [cuboctahedron]", "Pt1, Pt2 and Pt3": "12 Pt at 2.78 to 2.84 Å [cuboctahedron]", "Pt4": "8 Pt at 2.78 Å, 2 Zr at 2.78 Å and 2 Cr at 2.78 Å [cuboctahedron]", "Pt5": "10 Pt at 2.76 to 2.84 Å, 1 Cr at 2.77 Å and 1 Zr at 2.79 Å [cuboctahedron]"}, "shortest_distances_of_other_pairs_Å": {"Zr–Cr": 3.94}, "lowest_mixture_of_other_formulas": [{"formula": "ZrPt8", "space_group": "I4/mmm", "share_of_atoms": 0.562, "formation_energy_eV_per_atom": -0.544, "structure_is_from": "the Materials Project"}, {"formula": "CrPt5", "space_group": "Cmmm", "share_of_atoms": 0.25, "formation_energy_eV_per_atom": -0.239, "structure_is_from": "Alexandria"}, {"formula": "CrPt8", "space_group": "I4/mmm", "share_of_atoms": 0.188, "formation_energy_eV_per_atom": -0.17, "structure_is_by_analogy": true}], "energy_above_that_mixture_meV_per_atom": 34}, "run_times": {"relaxation_and_ground_state": ["The learned potential PET-OMat, first guess at the structure, which DFT may not use (16 atoms): 14 s on 4 vCPUs (AMD EPYC).", "Our DFT code, r²SCAN single point, 3 runs (16 atoms, spin-polarised): from 28 s (36 k-points) to 37 s (192 k-points, light settings) on 4 vCPUs (Intel Xeon), summing to 96 s.", "Our DFT code, r²SCAN single point, 9 runs (spin-polarised): from 8 s (32 atoms, 75 k-points, light settings) to 2.7 min (32 atoms, 432 k-points) on 16 vCPUs, summing to 5.5 min.", "Our DFT code, r²SCAN relaxation, 2 runs (16 atoms, spin-polarised): 29 s (150 k-points, 5 steps) and 96 s (864 k-points, 4 steps) on 16 vCPUs (Intel Xeon).", "Our DFT code, r²SCAN single point with band energies (32 atoms, 432 k-points, bands at 69 k-points, spin-polarised): 95 s on 16 vCPUs (AMD EPYC).", "Our DFT code, r²SCAN single point with density of states (32 atoms, 36 k-points, 288-point k-mesh for the density of states, spin-polarised): 76 s on 16 vCPUs (Intel Xeon).", "Our DFT code, r²SCAN+SOC single point with density of states (32 atoms, 36 k-points, 288-point k-mesh for the density of states): 85 s on 16 vCPUs (AMD EPYC).", "Together these used 3.3 vCPU-hours."]}}